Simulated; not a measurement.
{"formula": "C18H17NO", "space_group": "P-1", "property": "spin–orbit splittings at the band edges", "method": {"name": "r²SCAN with spin–orbit coupling", "program": "dft", "known_error": "In our tests on 11 semiconductors with no atom heavier than tellurium, r²SCAN's split-off energies were typically 5% under the measured ones (in Carrier and Wei, arXiv:cond-mat/0403409), while its gaps are usually too narrow, and its spin splittings have had only one test against measurement (Sakano et al., arXiv:1205.3005)."}, "notes": ["The bands, and so the gap, were made self-consistent with spin–orbit coupling, with no atom moved.", "The crystal has an inversion, which with time reversal keeps every level twofold, so no band's spins are split.", "Coordinates of k are in the reciprocal axes of the conventional cell.", "The remaining notes are on the crystal's structure and ground state.", "In a crystal of molecules, the gap in r²SCAN+rVV10 was typically 35 to 45% narrower than by G₀W₀ in our tests."], "structure": {"cell": {"a": 8.224, "b": 9.032, "c": 8.868, "alpha": 97.53, "beta": 101.28, "gamma": 90.86}, "sites": [["C", "2i", 0.0244, 0.1144, 0.3155], ["C", "2i", 0.012, 0.1196, 0.8712], ["C", "2i", 0.0737, 0.0253, 0.7694], ["C", "2i", 0.0757, 0.7744, 0.5986], ["C", "2i", 0.1763, 0.5416, 0.2612], ["C", "2i", 0.2, 0.5303, 0.1091], ["C", "2i", 0.2114, 0.7135, 0.7107], ["C", "2i", 0.2387, 0.0597, 0.7364], ["C", "2i", 0.2754, 0.4627, 0.3662], ["C", "2i", 0.2763, 0.2036, 0.7069], ["C", "2i", 0.3182, 0.4372, 0.0611], ["C", "2i", 0.3654, 0.956, 0.7439], ["C", "2i", 0.394, 0.3692, 0.3177], ["C", "2i", 0.414, 0.3534, 0.1643], ["C", "2i", 0.4329, 0.2457, 0.6873], ["C", "2i", 0.4434, 0.8577, 0.3043], ["C", "2i", 0.4689, 0.7539, 0.8982], ["C", "2i", 0.4769, 1.0009, 0.2753], ["H", "2i", -0.0044, 0.6794, 0.5374], ["H", "2i", 0.0796, 0.1704, 0.2341], ["H", "2i", 0.0815, 0.2199, 0.9324], ["H", "2i", 0.1083, 0.9032, 0.1019], ["H", "2i", 0.0811, 0.6113, 0.2971], ["H", "2i", 0.1286, 0.0823, 0.4011], ["H", "2i", 0.1264, 0.5932, 0.0262], ["H", "2i", 0.1274, 0.8283, 0.5137], ["H", "2i", 0.1806, 0.2849, 0.7027], ["H", "2i", 0.2604, 0.4733, 0.486], ["H", "2i", 0.3357, 0.4304, 0.9424], ["H", "2i", 0.3201, 0.8263, 0.3186], ["H", "2i", 0.3799, 0.081, 0.2669], ["H", "2i", 0.4058, 0.6997, 0.975], ["H", "2i", 0.4586, 0.3592, 0.6689], ["H", "2i", 0.4712, 0.3087, 0.4007], ["H", "2i", 0.4607, 0.1487, 0.0316], ["O", "2i", 0.2054, 0.585, 0.7411], ["N", "2i", 0.3419, 0.8101, 0.7822]], "relaxed_in": "r²SCAN+rVV10", "starting_structure": "a measured one from the Crystallography Open Database"}, "values": {"r²SCAN_gap_without_the_coupling_eV": 3.51, "r²SCAN_gap_with_the_coupling_eV": 3.51, "valence_top_at": "near k = (0.25, −0.25, 0)", "conduction_bottom_at": "zone-boundary point k = (0, 0.5, −0.5)", "valence_spin_splitting_meV": 0, "valence_spin_splitting_coefficient_α_eV_Å": 0, "conduction_spin_splitting_meV": 0, "conduction_spin_splitting_coefficient_α_eV_Å": 0}, "ground_state": {"method": "r²SCAN+rVV10", "program": "dft", "energy_above_hull_meV_per_atom": 166, "magnetic_order": "none"}, "notes_on_the_results": {"notes": ["Without the coupling, neither edge is a threefold level that lies clear of the other bands, so no split-off energy is given.", "The remaining notes are on the crystal's structure and ground state.", "Its volume ends 6% smaller than in the measured structure from which it began. The calculation leaves out thermal and zero-point expansion."]}, "run_times": {"this_property": ["r²SCAN single point, 2 runs (74 atoms): 9 s (18 k-points) and 35 s (64 k-points) on 16 vCPUs (Intel Xeon).", "r²SCAN single point with band energies, 2 runs (74 atoms, 18 k-points): 15 s (bands at 52 k-points) and 16 s (bands at 78 k-points) on 16 vCPUs (AMD EPYC).", "r²SCAN+SOC single point with band energies (74 atoms, 18 k-points, with a search for the band edges over many further k-points): 41 s on 16 vCPUs (Intel Xeon).", "Together these used 31 vCPU-minutes."]}}